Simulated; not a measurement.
{"formula": "Ag2PtBr6", "space_group": "R-3", "property": "spin–orbit splittings at the band edges", "method": {"name": "r²SCAN with spin–orbit coupling", "program": "dft", "known_error": "In our tests on 11 semiconductors with no atom heavier than tellurium, r²SCAN's split-off energies were typically 5% under the measured ones (in Carrier and Wei, arXiv:cond-mat/0403409), while its gaps are usually too narrow, and its spin splittings have had only one test against measurement (Sakano et al., arXiv:1205.3005)."}, "notes": ["The bands, and so the gap, were made self-consistent with spin–orbit coupling, with no atom moved.", "The crystal has an inversion, which with time reversal keeps every level twofold, so no band's spins are split.", "Coordinates of k are in the reciprocal axes of the conventional cell.", "The remaining notes are on the crystal's structure and ground state.", "r²SCAN+rVV10 puts Cu's and Ag's filled d levels too high, so such a compound's gap is typically 1 to 2 eV too narrow, and can close."], "values": {"r²SCAN_gap_without_the_coupling_eV": 1.2, "r²SCAN_gap_with_the_coupling_eV": 1.19, "valence_top_at": "near k = (0, 0, 0.75)", "conduction_bottom_at": "near k = (0.42, −0.31, 0.97)", "valence_spin_splitting_meV": 0, "valence_spin_splitting_coefficient_α_eV_Å": 0, "conduction_spin_splitting_meV": 0, "conduction_spin_splitting_coefficient_α_eV_Å": 0}, "structure": {"cell": {"a": 6.852, "c": 17.29}, "sites": [["Ag", "6c", 0, 0, 0.301], ["Pt", "3a", 0, 0, 0], ["Br", "18f", 0.0348, 0.3115, 0.0834]], "relaxed_in": "r²SCAN+rVV10", "starting_structure": "a calculated one, made by putting other elements into a structure from the Materials Project or the Crystallography Open Database and relaxing it with the learned potential PET-OMat"}, "ground_state": {"method": "r²SCAN+rVV10", "program": "dft", "energy_above_hull_meV_per_atom": 0, "magnetic_order": "none"}, "notes_on_the_results": {"notes": ["Without the coupling, neither edge is a threefold level that lies clear of the other bands, so no split-off energy is given."]}, "run_times": {"this_property": ["r²SCAN single point, 2 runs (9 atoms): 6 s (50 k-points) and 11 s (196 k-points) on 4 vCPUs (AMD EPYC).", "r²SCAN single point with band energies, 3 runs (9 atoms, 50 k-points): from 7 s (bands at 15 k-points) to 13 s (bands at 51 k-points) on 4 vCPUs (AMD EPYC), summing to 28 s.", "r²SCAN+SOC single point with band energies (9 atoms, 50 k-points, with a search for the band edges over many further k-points): 9 s on 16 vCPUs (AMD EPYC).", "Together these used 5.4 vCPU-minutes."]}}